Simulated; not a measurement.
{"material": "amorphous Al₆₆La₃₄ oxide", "family": "amorphous high-κ oxides", "design": {"base": "Al", "second": "La", "second_percent": 34, "third": null, "third_percent": 0, "fourth": null, "fourth_percent": 0, "nitrogen": 0}, "nominal_atomic_percent": {"Al": 26.4, "La": 13.6, "O": 60.0}, "method": "One cell of this glass, which learned potentials quenched from the melt and DFT then relaxed. One cell's values scatter about the glass's. Springs kept the hot anions from pairing. So fast a quench leaves more disorder than a real glass has, and the composition may really crystallise or unmix. VASP then calculated the cells in r²SCAN+rVV10 at one k-point, without spin. A cell counts as relaxed if no force is over 0.15 eV/Å. A learned potential proposes how the ions follow a strain or a field, and directions in which it slides are pinned. That can leave one cell's modulus a fifth too high. The moduli are Voigt's averages, an upper bound. Neighbours are counted within 1.32 times the cation's usual distance to its three nearest anions, and their means are over the cations. The mean bond length averages each kind of bond's median. The formation energy is from the elements' crystals and molecules, whose runs had their own cutoff and k-meshes, with no correction. The electrons' responses are plain r²SCAN's. The spectrum is of independent electrons on a finer mesh, with the empty bands raised by HSE06's shift. Tauc's line is fitted where α is 30,000 to 200,000 per cm, and no gap is given where it ends well below the cells' lowest transitions. The index is at 633 nm, from ε∞ in a finite field, with that spectrum's dispersion.", "check_against_measurements": {"summary": "Against measurements on dense films and bulk glasses of oxides and oxynitrides, this method's mean error, and its root-mean-square error in a change, were: density 1% low and 5% (45 cases); Young's modulus 18% low and 21% (29 cases); index 1% high and 3% (34 cases); dielectric constant κ 3% low and 37% (76 cases); Tauc gap 13% low and 23% (31 cases, and 1 with no value). Over amorphous materials of all sorts, they were 1% high and 2% for 50 bond lengths, and 1% high and 13% for 53 coordination numbers. No formation energy or thermal conductivity was compared.", "properties": {"density": {"bar": "met", "least_change_taken_as_resolved": "12%"}, "Young's modulus": {"bar": "missed, with an error in a change of 21% (23% among films), against a bar of 11% and 64% for predicting no change", "least_change_taken_as_resolved": "26%"}, "refractive index": {"bar": "missed, with an error in a change of 4.1% among films, against a bar of 3.5% and 19% for predicting no change", "least_change_taken_as_resolved": "7%"}, "dielectric constant κ": {"bar": "missed, with an error in a change of 37% (45% among films), against a bar of 15% and 90% for predicting no change", "least_change_taken_as_resolved": "57%"}, "Tauc gap": {"bar": "missed, with an error in a change of 23%, against a bar of 9% and 39% for predicting no change", "least_change_taken_as_resolved": "26%"}, "mean bond length": {"bar": "missed, with an error in a change of 2.7% among films, against a bar of 2% and 22% for predicting no change", "least_change_taken_as_resolved": "4%"}, "mean coordination number": {"bar": "missed, with an error in a change of 13% (15% among films), against a bar of 10% and 69% for predicting no change", "least_change_taken_as_resolved": "17%"}}}, "atoms_in_the_cell": {"Al": 27, "La": 13, "O": 60}, "density_g_per_cm3": 4.49, "youngs_modulus_gpa": 109.447, "mean_coordination": 5.275, "mean_bond_length_angstrom": 2.114, "formation_energy_ev_per_atom": -3.413, "static_dielectric_constant": 15.676, "refractive_index": 1.829, "tauc_gap_ev": 5.787, "bulk_modulus_gpa": 84.839, "shear_modulus_gpa": 42.587, "electronic_dielectric_constant": 3.277, "hse06_gap_between_levels_at_gamma_ev": 5.437, "failures": [], "structure_from_the_learned_potential": {"cubic_cell_side_angstrom": 10.93, "positions_angstrom": {"Al": [[1.179, 1.23, 3.93], [9.186, 1.71, 3.364], [5.89, 1.025, 4.12], [0.401, 9.673, 3.007], [3.634, 3.25, 3.969], [9.36, 8.975, 9.753], [9.824, 0.504, 0.733], [2.917, 5.492, 6.094], [7.555, 7.575, 8.162], [2.991, 10.014, 8.78], [4.575, 4.451, 8.206], [9.473, 5.509, 9.648], [9.115, 3.367, 0.782], [10.073, 10.28, 5.594], [8.306, 8.577, 3.851], [7.487, 4.602, 8.126], [0.236, 6.477, 0.529], [5.903, 9.939, 10.163], [7.021, 3.878, 2.74], [7.073, 1.44, 1.038], [0.977, 0.981, 7.172], [7.009, 9.956, 6.424], [8.795, 5.855, 5.469], [7.47, 3.266, 5.403], [5.489, 9.27, 2.398], [0.008, 7.111, 3.741], [1.0, 9.409, 0.004]], "La": [[3.401, 7.367, 10.223], [0.346, 3.715, 5.884], [3.54, 0.725, 1.243], [0.502, 7.608, 7.578], [8.83, 1.603, 8.568], [5.006, 1.313, 7.324], [7.24, 7.13, 0.728], [5.73, 6.7, 5.23], [3.004, 6.594, 2.598], [2.841, 9.304, 5.156], [4.911, 4.169, 0.43], [1.173, 3.662, 1.844], [1.696, 3.965, 9.335]], "O": [[7.669, 5.971, 6.885], [2.49, 4.286, 4.873], [8.409, 9.649, 5.299], [9.563, 7.652, 0.132], [7.218, 0.234, 7.67], [10.832, 2.489, 3.624], [1.596, 5.306, 7.215], [0.157, 10.308, 1.296], [0.168, 6.148, 9.495], [2.529, 2.149, 3.086], [7.158, 8.799, 2.582], [5.142, 9.076, 0.647], [6.616, 4.413, 4.36], [3.637, 5.304, 9.399], [10.481, 2.171, 0.593], [0.193, 9.224, 9.434], [4.713, 6.426, 0.863], [0.56, 9.277, 5.824], [2.686, 8.395, 8.162], [3.955, 4.423, 2.68], [7.067, 3.085, 7.082], [2.512, 10.198, 10.492], [0.297, 5.989, 2.44], [1.475, 7.869, 0.674], [6.098, 2.428, 2.174], [1.417, 8.189, 3.529], [6.046, 4.318, 9.095], [8.687, 3.285, 2.506], [6.489, 8.325, 6.902], [4.798, 2.23, 4.833], [7.161, 8.722, 9.703], [3.173, 7.001, 5.271], [8.523, 0.727, 1.94], [9.934, 8.503, 3.253], [10.487, 6.389, 5.306], [3.667, 2.975, 8.094], [1.811, 5.382, 0.473], [9.824, 4.902, 0.356], [9.137, 4.11, 8.608], [4.574, 5.272, 6.679], [10.208, 0.422, 6.952], [10.372, 0.125, 3.974], [2.481, 0.198, 7.579], [0.478, 2.447, 8.004], [5.731, 10.719, 5.454], [2.866, 2.682, 0.308], [7.66, 1.725, 4.455], [7.888, 2.517, 10.816], [7.962, 6.936, 4.368], [1.908, 10.643, 3.313], [6.94, 4.993, 1.43], [5.966, 0.584, 0.02], [9.101, 10.719, 10.247], [9.154, 8.287, 8.083], [4.541, 8.245, 3.458], [5.241, 0.022, 2.815], [7.846, 6.194, 9.356], [1.46, 1.548, 5.597], [9.026, 4.105, 5.417], [4.729, 10.238, 8.878]]}}, "structure_relaxed_by_dft": {"cubic_cell_side_angstrom": 10.892, "positions_angstrom": {"Al": [[1.173, 1.228, 3.918], [9.132, 1.691, 3.354], [5.856, 0.97, 4.176], [0.394, 9.638, 2.994], [3.625, 3.231, 3.969], [9.318, 8.948, 9.69], [9.781, 0.515, 0.73], [2.893, 5.452, 6.06], [7.542, 7.516, 8.12], [2.997, 9.96, 8.731], [4.56, 4.436, 8.176], [9.462, 5.515, 9.618], [9.069, 3.384, 0.787], [10.017, 10.238, 5.573], [8.274, 8.547, 3.851], [7.472, 4.575, 8.108], [0.248, 6.469, 0.539], [5.917, 9.912, 10.101], [6.973, 3.888, 2.707], [7.034, 1.458, 1.0], [0.986, 0.946, 7.145], [6.953, 9.891, 6.437], [8.751, 5.811, 5.44], [7.405, 3.243, 5.379], [5.481, 9.257, 2.386], [0.002, 7.082, 3.74], [0.987, 9.398, 10.883]], "La": [[3.379, 7.357, 10.208], [0.315, 3.678, 5.899], [3.543, 0.744, 1.216], [0.523, 7.572, 7.53], [8.815, 1.608, 8.538], [4.978, 1.312, 7.345], [7.237, 7.135, 0.742], [5.693, 6.666, 5.201], [2.994, 6.573, 2.623], [2.862, 9.3, 5.14], [4.885, 4.191, 0.423], [1.148, 3.662, 1.859], [1.681, 3.942, 9.324]], "O": [[7.637, 5.926, 6.857], [2.446, 4.258, 4.84], [8.351, 9.607, 5.301], [9.547, 7.627, 0.116], [7.184, 0.214, 7.665], [10.782, 2.473, 3.616], [1.579, 5.266, 7.185], [0.149, 10.283, 1.29], [0.206, 6.145, 9.474], [2.525, 2.14, 3.071], [7.143, 8.793, 2.582], [5.166, 9.064, 0.637], [6.572, 4.406, 4.336], [3.63, 5.317, 9.348], [10.447, 2.18, 0.616], [0.194, 9.219, 9.373], [4.713, 6.436, 0.889], [0.561, 9.262, 5.803], [2.69, 8.341, 8.12], [3.976, 4.428, 2.717], [7.049, 3.054, 7.069], [2.511, 10.168, 10.44], [0.285, 5.974, 2.43], [1.46, 7.873, 0.69], [6.038, 2.487, 2.065], [1.409, 8.16, 3.528], [6.027, 4.285, 9.066], [8.632, 3.268, 2.508], [6.444, 8.257, 6.9], [4.788, 2.214, 4.845], [7.184, 8.699, 9.651], [3.149, 6.972, 5.26], [8.464, 0.732, 1.919], [9.893, 8.47, 3.247], [10.443, 6.345, 5.296], [3.642, 2.961, 8.101], [1.843, 5.383, 0.497], [9.835, 4.889, 0.354], [9.151, 4.12, 8.552], [4.551, 5.206, 6.624], [10.158, 0.447, 6.902], [10.314, 0.119, 3.954], [2.505, 0.16, 7.505], [0.496, 2.392, 8.018], [5.641, 10.621, 5.476], [2.86, 2.685, 0.304], [7.586, 1.692, 4.436], [7.885, 2.514, 10.748], [7.928, 6.903, 4.346], [1.898, 10.606, 3.307], [6.977, 4.996, 1.385], [5.938, 0.605, 10.865], [9.073, 10.691, 10.2], [9.144, 8.212, 8.029], [4.532, 8.247, 3.462], [5.245, 0.05, 2.808], [7.815, 6.154, 9.325], [1.46, 1.548, 5.583], [8.974, 4.062, 5.379], [4.728, 10.168, 8.829]]}}, "run_times": ["melt and quench on the learned potential PET-MAD-S 1.6 (with VASP's single points, to correct its pressure), 6 runs (100 atoms): 3,684 to 6,560 s each on 4 vCPUs (AMD EPYC, Intel Xeon).", "r²SCAN+rVV10 relaxation in VASP, 6 runs (100 atoms): 450 to 1,632 s each on 16 vCPUs (AMD EPYC).", "r²SCAN response to a field in VASP, 4 runs (100 atoms): 1,449 to 2,441 s each on 16 vCPUs (AMD EPYC).", "r²SCAN+rVV10 force constants in VASP, 4 runs (100 atoms): 585 to 1,030 s each on 16 vCPUs (AMD EPYC).", "r²SCAN+rVV10 elastic constants in VASP, 6 runs (100 atoms): 993 to 2,954 s each on 16 vCPUs (AMD EPYC, Intel Xeon).", "HSE06 levels in VASP, 4 runs (100 atoms): 184 to 316 s each on 16 vCPUs (AMD EPYC).", "r²SCAN optical spectrum in VASP, 4 runs (100 atoms): 812 to 1,065 s each on 16 vCPUs (AMD EPYC, Intel Xeon)."]}